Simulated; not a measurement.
{"formula": "LaMgBi2", "space_group": "P4/nmm", "property": "magnetic ground state among collinear orders", "method": {"name": "r²SCAN+rVV10", "program": "dft", "known_error": "On metals with no moment on V to Ni or in an f shell in our tests, it told rightly whether a magnet has a net moment or is an antiferromagnet in 4 of 7, gave moments to 7 of 18 that have no magnetic order, and made weak magnets' moments several times too large. Its competing phases and elements may have used any of our builds. Put on one zero, their energies agreed within 0.13 meV per atom in nine of ten, but about one magnetic run in fifty ended in another state."}, "notes": ["The moments are spins alone, and a site's is that within a sphere whose radius is about 0.4 of its atom's shortest bond.", "The values with spin–orbit coupling rest on a further run, with no atom moved and the spins started along c. All the others leave it out.", "The polarisation is averaged over about 0.1 eV.", "r²SCAN+rVV10 can give a metal moments that are too large, or that the real one lacks, and can choose the wrong order."], "caution": "Some of these results are doubtful; see the notes after them.", "values": {"magnetic_order": "ferromagnetic", "kind_of_order_is_decided_in_this_method": false, "net_moment_μB_per_formula_unit": 0.44, "magnetisation_T": 0.043, "site_moments_μB": {"La": 0.13}, "spin_polarisation_at_fermi_level_percent": 39, "with_spin_orbit": {"net_spin_moment_μB_per_formula_unit": 0.39}, "without_it_on_the_same_k_points": {"net_spin_moment_μB_per_formula_unit": 0.38}, "list_of_orders": [{"order": "parallel spins", "energy_meV_per_magnetic_atom": 0}, {"order": "no moments", "energy_meV_per_magnetic_atom": 34}]}, "structure": {"origin_choice": 2, "cell": {"a": 4.591, "c": 11.305}, "sites": [["La", "2c", 0.25, 0.25, 0.2794], ["Mg", "2a", 0.75, 0.25, 0], ["Bi", "2b", 0.75, 0.25, 0.5], ["Bi", "2c", 0.25, 0.25, 0.8258]], "relaxed_in": "r²SCAN+rVV10", "starting_structure": "a calculated one from the Alexandria database"}, "ground_state": {"method": "r²SCAN+rVV10", "program": "dft", "energy_above_hull_meV_per_atom": 48}, "notes_on_the_results": {"notes": ["A rougher run with slight opposed spins ended close enough in energy to parallel spins that those may not be the lowest, so the kind of order isn't decided.", "By their coarse meshes of k-points, the list's energies can be several meV off.", "This is the lowest state found from seven collinear starts. The list's distances and energies, per La, are from rougher runs with fewer k-points, on the structure relaxed from parallel spins. With the two compared states relaxed and with the full k-points, the best other state lies 27 meV per La higher. Most of the moment lies outside the spheres of the atoms that count as magnetic, so these energies aren't couplings between those atoms' spins. One rougher run, whose opposed spins are slight within the atomic spheres, ended 6.6 meV per La above parallel spins, and isn't counted among the other states. So parallel spins may lead by less or not at all."]}}